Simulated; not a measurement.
{"formula": "BiSbTe3", "space_group": "P2/m", "property": "a dopant's or impurity's charge states, levels and formation energy", "of": {"defect": "Cr on Sb's site"}, "series": ["Guests on Sb's site in BiSbTe3 (P2/m)", "Cr on Sb's site in different crystals"], "results": {"r²SCAN+rVV10": {"method": {"name": "r²SCAN+rVV10 supercell at one k-point, searched from several starting structures in PBEsol, corrected for its size, and set against HSE06's band edges, with the energies of the states that are stable or nearly so from a larger supercell of 100 atoms at four k-points", "program": "VASP 6.6.1 for the supercells and the alignment of the band edges, and our DFT code for the host's permittivities, gap in HSE06 and competing phases, with our own scripts for the search, the relaxations and the size correction", "known_error": "As it's run here, against 45 measured levels of 3d metals on a site (19 in Si or Ge), this method was 0.21 eV off on average, or 17% of the gap (101% at worst), and mostly too high, where guessing mid-gap is 24% off. Any that it didn't find in the gap (8) count as at its edge. That missed our pass mark, since it often mistook the change from one guest to another. As it's run here, 30 levels of 3d metals were 0.19 eV from measured ones on average, or 22% of their mean depth, and mostly too high. Any that it didn't find in the gap (1) count as at its edge. For impurities of all sorts it missed our pass mark in Ge, since it lacked over a fifth of the levels and it often mistook the change from one guest to another: 29 levels were 24% of the gap off on average, and mostly too high. The tests of the method as it's run here weren't blind: the calculation, and our rules for which values count, were refined after results on those cases had been seen, though nothing was fitted to them. With earlier builds and no larger supercell, a blind test passed our mark on 28 levels of Ti to Cu, nearly all in tetrahedral semiconductors, whose depths were 0.18 eV from measured ones on average (21% of the mean depth), though both in gaps of over 3.5 eV were 0.8 eV too high. Formation energies were checked only for 8 interstitial 3d metals in Si, and were 0.43 eV (16%) from measured ones on average, and mostly too low.", "formation_energies": "They are VASP's, all lowered by 0.01 eV, which is our DFT code's difference from it on single points at a charge of 0, each with its own elements. That is because VASP's PAW files here are lighter."}, "values": {"host_band_gap_in_HSE06_eV": 0.6, "stable_charges": [0, -1], "transition_levels": [{"charges": "0/-1", "above_valence_band_eV": 0.58, "below_conduction_band_eV": 0.03}], "formation_energy_with_fermi_level_at_valence_band_top_eV": {"0": 0.42, "-1": 1.0}, "formation_energy_with_fermi_level_in_mid_gap_eV": 0.42, "growth_for_these_energies": {"favours_the_defect": "most", "chemical_potentials_from_elements_at_0_K_eV": {"Cr": -0.96, "Sb": -0.14}, "in_equilibrium_with": ["solid Sb₂Te₃ from the Materials Project", "solid Cr₂Te₃ from the Materials Project"]}, "unpaired_electrons": {"0": 3, "-1": 4}}, "bader_charges": {"method": "Bader's partition of r²SCAN+rVV10's density in our DFT code, on VASP's structures and spins, in units of e. They are usually much smaller than formal charges.", "by_the_cell's_charge": {"0": {"guest": 1.04, "atom_that_it_replaces": 0.6, "nearest_neighbours": [{"element": "Te", "count": 6, "mean_charge": -0.56, "in_the_perfect_crystal": -0.48}]}, "−1": {"guest": 0.95, "atom_that_it_replaces": 0.6, "nearest_neighbours": [{"element": "Te", "count": 6, "mean_charge": -0.59, "in_the_perfect_crystal": -0.48}]}}}, "second_code": {"method": "Our DFT code repeated the stable states in r²SCAN+rVV10 as single points on VASP's structures and spins, with its own PAW files and its own energies of the elements. It then searched each for a lower electronic state, with the spin free and the atoms held. The structures, the band edges, any change in a larger supercell and any hydrogen-like estimate are taken from the first calculation, so those aren't checked.", "levels_above_valence_band": {"(0/−1)": {"VASP_eV": 0.58, "dft_eV": 0.6, "difference_as_percent_of_the_gap": 3.8}}, "formation_energy_from_the_elements_in_mid_gap": {"VASP_eV": -0.39, "dft_eV": -0.4, "difference_as_percent": -1.3}, "search_by_charge": {"0": "It found no state more than 0.05 eV lower.", "−1": "It found no state more than 0.05 eV lower."}}}, "HSE06": {"method": {"name": "HSE06 supercell at one k-point, with the atoms relaxed from where r²SCAN+rVV10 left them after a search in PBEsol, and corrected for its size, with r²SCAN+rVV10's changes of energy in a larger supercell of 100 atoms at four k-points", "program": "Our DFT code, after the semilocal runs in VASP 6.6.1, with our own scripts for the search, the relaxations and the size correction", "known_error": "As it's run here, against 45 measured levels of 3d metals on a site (19 in Si or Ge), this method was 0.18 eV off on average, or 16% of the gap (101% at worst), where guessing mid-gap is 24% off. Any that it didn't find in the gap (7) count as at its edge. That missed our pass mark, since it often mistook the change from one guest to another. As it's run here, 30 levels of 3d metals were 0.18 eV from measured ones on average, or 21% of their mean depth. Any that it didn't find in the gap (5) count as at its edge. For impurities of all sorts it missed our pass mark in Ge, since it lacked over a fifth of the levels and it often mistook the change from one guest to another: 30 levels were 24% of the gap off on average, and mostly too high. The tests of the method as it's run here weren't blind: the calculation, and our rules for which values count, were refined after results on those cases had been seen, though nothing was fitted to them."}, "values": {"host_band_gap_eV": 0.63, "stable_charges": [0, -1], "transition_levels": [{"charges": "0/-1", "above_valence_band_eV": 0.39, "below_conduction_band_eV": 0.25}], "capture_of_a_carrier": {"check_of_the_relaxation_energy": {"method": "r²SCAN+rVV10 in VASP, on its own structures, corrected for each cell's size", "in_the_first_supercell_at_one_k_point_eV": 0.22, "in_100_atoms_with_four_k_points_eV": 0.24}, "charge_before": -1, "captures": "hole", "zero_phonon_line_eV": 0.39, "relaxation_energy_eV": null, "mean_phonon_energy_meV": null, "huang_rhys_factor": null, "classical_barrier_to_nonradiative_capture_eV": null, "emission_peak_if_radiative_eV": null, "emission_width_at_300_K_eV": null}}}, "DD-RSH-CAM": {"method": {"name": "DD-RSH-CAM supercell at one k-point, with the atoms relaxed from where r²SCAN+rVV10 left them after a search in PBEsol, and corrected for its size, with r²SCAN+rVV10's changes of energy in a larger supercell of 100 atoms at four k-points", "program": "Our DFT code, after the semilocal runs in VASP 6.6.1, with our own scripts for the search, the relaxations and the size correction", "known_error": "As it's run here, against 42 measured levels of 3d metals on a site (19 in Si or Ge), this method was 0.23 eV off on average, or 19% of the gap (89% at worst), where guessing mid-gap is 24% off. Any that it didn't find in the gap (7) count as at its edge. That missed our pass mark, since it often mistook the change from one guest to another. It gave no value for 3 more. As it's run here, 27 levels of 3d metals were 0.44 eV from measured ones on average, or 51% of their mean depth. We count that as a miss. Any that it didn't find in the gap (7) count as at its edge. It gave no value for 3 more, which may be the harder ones. For impurities of all sorts it missed our pass mark in Ge, since it lacked over a fifth of the levels and it often mistook the change from one guest to another: 30 levels were 23% of the gap off on average, and mostly too high. The tests of the method as it's run here weren't blind: the calculation, and our rules for which values count, were refined after results on those cases had been seen, though nothing was fitted to them."}, "values": {"host_band_gap_eV": 0.47, "stable_charges": [0, -1], "further_charges_may_be_stable": true, "transition_levels": [{"charges": "0/-1", "above_valence_band_eV": null, "below_conduction_band_eV": null}]}}}, "agreement": "The functionals r²SCAN+rVV10, HSE06 and DD-RSH-CAM agree that this defect can turn negative (an acceptor level), and that it is stable at a charge of 0 and −1. A level counts here however deep it is, and needn't dope the crystal. Further charges may be stable in DD-RSH-CAM. The one level that can be compared is (0/−1): r²SCAN+rVV10 and HSE06 put it 97% and 62% of the way up their gaps, and differ by 35% of the gap. Levels that aren't settled in DD-RSH-CAM are left out of this comparison, and may differ more. These results aren't independent: the hybrids start from r²SCAN+rVV10's structures and spins, or from each other's, and try no other charge, and r²SCAN+rVV10 takes HSE06's band edges.", "formation_energy_from_the_elements_in_mid_gap": {"about": "The guest comes from its element at 0 K, and any atom that it replaces returns to its own, so no compound limits their chemical potentials. The Fermi level is in the middle of HSE06's gap, and each method has its own lowest charge there. The elements have r²SCAN's structures and magnetic orders in each method, but for weak moments and moves worth under 0.05 eV, and any change that r²SCAN found in a larger supercell is added in each. Unless it's noted otherwise, the r²SCAN and rev-vdW-DF2 values are VASP's, shifted by our DFT code's difference from it on single points in r²SCAN. The HSE06 value comes from the same code and supercells as its levels, with no dispersion forces. The rev-vdW-DF2 value comes from single points in VASP on r²SCAN's structures and spins, at each charge within 0.5 eV of the lowest in r²SCAN. HSE06's and rev-vdW-DF2's formation energies haven't been checked against measurements. HSE06's value rests on elemental Cr, and a hybrid is poorly suited to a magnetic metal.", "r²SCAN+rVV10": {"program": "VASP, shifted towards our DFT code", "charge": 0, "energy_eV": -0.4}, "HSE06": {"program": "our DFT code", "charge": 0, "energy_eV": -0.71, "by_charge_with_fermi_level_at_valence_band_top_eV": {"0": -0.71, "−1": -0.32}}, "rev-vdW-DF2": {"program": "VASP, shifted towards our DFT code", "charge": 0, "energy_eV": 0.22}, "agreement": {"on_the_sign": "they disagree", "spread_eV": 0.93, "spread_as_percent_of_the_mean_size": 210}}, "explaining_quantities": {"about": "These are for the first supercell, and the charges that came out stable, except those whose energy is only an estimate. Each functional relaxes from the last one's structure, and stops once it's predicted to gain under 8 meV more (16 in r²SCAN, after its first step), so distances may be a few hundredths of an Å off its own minimum, or still the last one's. One k-point can split bonds that should be equal, by as much as 6% for a soft centre in a narrow gap, and so a splitting of that size doesn't show a real distortion. A guest's move off its site may be false too. Orbitals are Kohn–Sham ones at the supercell's one k-point, which misses the band edges, and count from that functional's own valence-band top with no correction for the cell's charge, so they aren't transition levels. The nearest atoms needn't all be bonded.", "host_band_edges_on_r²SCAN+rVV10's_structure_with_the_mean_potentials_aligned": {"r²SCAN+rVV10": {"valence_band_top_eV": 0.0, "conduction_band_bottom_eV": 0.44}, "HSE06": {"valence_band_top_eV": -0.16, "conduction_band_bottom_eV": 0.44}}, "host_static_permittivity_in_r²SCAN_principal_values": [27.1, 157.0, 159.9], "r²SCAN+rVV10": {"moments_and_shares": "within VASP's atomic spheres", "nearest_atoms_of_the_replaced_atom_Å": {"Te": [2.98, 3.01, 3.02, 3.19, 3.2, 3.22]}, "by_charge": {"0": {"nearest_atoms_Å": {"Te": [2.8, 2.81, 2.81, 2.84, 2.84, 2.87]}, "guest_off_its_site_Å": 0.24, "largest_move_of_a_host_atom_Å": 0.36, "the_cell's_moment_μB": 3, "moment_on_the_guest_μB": 3.02, "highest_filled_orbital": {"eV": -0.22, "percent_on_the_guest": 4}, "lowest_empty_orbital": {"eV": 0.49, "percent_on_the_guest": 45}}, "-1": {"nearest_atoms_Å": {"Te": [2.84, 2.85, 2.86, 2.89, 3.01, 3.12]}, "guest_off_its_site_Å": 0.18, "largest_move_of_a_host_atom_Å": 0.28, "the_cell's_moment_μB": 4, "moment_on_the_guest_μB": 3.42, "highest_filled_orbital": {"eV": 0.22, "percent_on_the_guest": 54}, "lowest_empty_orbital": {"eV": 0.69, "percent_on_the_guest": 19}}}}, "HSE06": {"moments_and_shares": "Hirshfeld's and Voronoi's, in our DFT code", "nearest_atoms_of_the_replaced_atom_Å": {"Te": [2.96, 2.99, 3.0, 3.18, 3.2, 3.21]}, "by_charge": {"0": {"nearest_atoms_Å": {"Te": [2.81, 2.81, 2.82, 2.83, 2.83, 2.85]}, "guest_off_its_site_Å": 0.25, "largest_move_of_a_host_atom_Å": 0.34, "the_cell's_moment_μB": 3, "moment_on_the_guest_μB": 3.4, "highest_filled_orbital": {"eV": -0.22, "percent_on_the_guest": 1}, "lowest_empty_orbital": {"eV": 0.83, "percent_on_the_guest": 23}}, "-1": {"nearest_atoms_Å": {"Te": [2.84, 2.85, 2.85, 2.88, 3.08, 3.24]}, "guest_off_its_site_Å": 0.17, "largest_move_of_a_host_atom_Å": 0.25, "the_cell's_moment_μB": 4, "moment_on_the_guest_μB": 3.88, "highest_filled_orbital": {"eV": -0.12, "percent_on_the_guest": 11}, "lowest_empty_orbital": {"eV": 0.99, "percent_on_the_guest": 1}}}}, "DD-RSH-CAM": {"moments_and_shares": "Hirshfeld's and Voronoi's, in our DFT code", "nearest_atoms_of_the_replaced_atom_Å": {"Te": [2.97, 3.0, 3.01, 3.19, 3.2, 3.22]}, "by_charge": {"-1": {"is_settled": false, "nearest_atoms_Å": {"Te": [2.88, 2.89, 2.89, 2.92, 3.08, 3.2]}, "guest_off_its_site_Å": 0.17, "largest_move_of_a_host_atom_Å": 0.22, "the_cell's_moment_μB": 4, "moment_on_the_guest_μB": 3.9, "highest_filled_orbital": {"eV": -0.21, "percent_on_the_guest": 2}, "lowest_empty_orbital": {"eV": 0.8, "percent_on_the_guest": 1}}}}}, "structure": {"host": {"relaxed_in": "r²SCAN+rVV10", "relaxed_by": "our DFT code", "cell": {"a": 7.526, "b": 4.339, "c": 10.692, "beta": 103.61}, "sites": [["Bi", "2m", 0.3967, 0, 0.1951], ["Sb", "2n", 0.1013, 0.5, 0.8084], ["Te", "1a", 0, 0, 0], ["Te", "1e", 0.5, 0.5, 0], ["Te", "2m", 0.2064, 0, 0.646], ["Te", "2n", 0.2771, 0.5, 0.3604]], "starting_structure": "an ordered model of a disordered alloy, made by putting other elements into a structure from the Materials Project or the Crystallography Open Database and relaxing it with the learned potential PET-OMat"}, "defect_in_r²SCAN+rVV10": {"supercell_vectors_Å": [[-7.526, 8.678, 0.004], [5.016, 4.339, 10.388], [2.51, 8.678, -10.393]], "the_16_nearest_atoms_from_the_guest_by_charge_Å": {"0": [["Te", 1.08, 1.95, -1.71], ["Te", 1.07, -1.95, -1.73], ["Te", -2.19, 0.02, -1.76], ["Te", -1.15, -2.0, 1.65], ["Te", -1.14, 2.01, 1.66], ["Te", 2.35, 0.01, 1.65], ["Sb", 0.0, 4.28, -0.23], ["Sb", 0.01, -4.29, -0.23], ["Bi", -3.71, 2.17, -0.25], ["Bi", -3.72, -2.16, -0.28], ["Bi", 3.76, -2.17, -0.28], ["Bi", 3.78, 2.15, -0.29], ["Sb", -2.46, 0.01, 3.74], ["Bi", 1.26, -2.16, 3.79], ["Bi", 1.27, 2.18, 3.79], ["Te", -5.01, 0.0, 1.76]], "-1": [["Te", 1.14, -1.98, -1.69], ["Te", 1.14, 2.01, -1.67], ["Te", -1.09, 2.03, 1.7], ["Te", -1.12, -2.03, 1.73], ["Te", -2.35, 0.0, -1.87], ["Te", 2.54, 0.01, 1.82], ["Bi", -3.67, 2.12, -0.24], ["Bi", -3.68, -2.13, -0.26], ["Sb", 0.05, 4.27, -0.19], ["Sb", 0.09, -4.27, -0.16], ["Bi", 3.8, 2.15, -0.21], ["Bi", 3.8, -2.18, -0.2], ["Sb", -2.41, 0.01, 3.8], ["Bi", 1.31, -2.18, 3.85], ["Bi", 1.33, 2.19, 3.86], ["Te", -4.95, 0.01, 1.82]]}}}, "notes": {"on all the methods": ["Charges from +3 to −1 were calculated, in a supercell of 50 atoms whose images lie 11.5 Å apart. There, at one mean-value k-point, away from Γ, VASP relaxed 49 defect structures with PBEsol, and then, with r²SCAN+rVV10, the best at each charge that the defect held. A relaxation stops, often at its first step in the second functional, once it is predicted to gain under 4 meV more in the first or 8 meV in the second (16 after its first step), and that gain is counted. One that runs out of steps may have up to 50 meV left. The size correction (after Kumagai and Oba) uses a static permittivity of 27 to 160 by axis. Across a direct gap of only 0.47 eV that permittivity may be too large, and so the correction too small. It may also be unconverged. Of the structures in PBEsol, 8 began from random distortions, at charges of 0 and −1. Where PBEsol left other forms near the best there, the lowest few were relaxed in r²SCAN+rVV10 too. That stage found no clearly lower state that is counted.", "Only the nearest neighbours are listed, so longer bonds may be left out.", "Every value leaves out spin–orbit coupling, which in r²SCAN+rVV10 narrows the host's gap by 0.35 eV (78%).", "The host was relaxed with its symmetry kept. On a coarser k-mesh that both codes took, VASP's gap with the supercell's PAW files differs from our DFT code's in HSE06 by −0.069 eV (−11.4%), and in DD-RSH-CAM by −0.055 eV (−11.9%). The conduction-band bottom is set by our DFT code's gap, so depths below it from VASP's cells would change by as much against VASP's own.", "DD-RSH-CAM's share of exact exchange comes from the electronic permittivity in r²SCAN, and wasn't made self-consistent. Fitted to the screening in the random-phase approximation on r²SCAN's bands, its inverse range is 1.17 Å⁻¹.", "Spin–orbit coupling closes the host's gap in r²SCAN, or nearly does, and may invert its bands, so that gap's change may understate how far the edges move.", "The search can still miss a lower structure. In 91 settled defects of a random sample, twelve further random starting structures at each charge that they held lowered the least energy at some Fermi level by over 0.1 eV in 11, in r²SCAN's first supercell. The median of those falls was 0.4 eV (17% of the gap), and the largest 1.9 eV. Counting unstable charges too, 27 of 424 states fell by over 0.1 eV. This record's values include no such further random structures.", "To scale any error here, 0.1 eV is 17% of this crystal's gap in HSE06. The tests and other runs of ours that the methods' notes cite mostly used earlier builds of the programs."], "on r²SCAN+rVV10": ["Aligned by the mean electrostatic potential, HSE06's valence-band top lies 0.16 eV below r²SCAN+rVV10's, and its conduction-band bottom 0.01 eV above r²SCAN+rVV10's, whose gap is 0.44 eV with the supercell's settings. Unless it is said below, a deep level stays put while those edges move, so its depth changes by that edge's shift.", "With r²SCAN+rVV10, VASP also relaxed the states that are stable or nearly so in a larger supercell, of 100 atoms whose images lie 15.1 Å apart, and corrected them likewise. That changed their energies by +0.06 eV at 0 and +0.13 eV at −1. In that cell they and the perfect crystal were last relaxed with four k-points in place of one, which by itself changed their energies by up to 0.01 eV. The results include those changes, while the structures are the first cell's. Any other charge takes the change of the nearest one that was repeated. Counting from the valence-band top, the first cell alone gave (0/−1) at 0.50 eV.", "At a charge of 0, with three unpaired electrons and 84% of the atoms' spin on one Cr, it has 6 Te at 2.80 to 2.87 Å, where Sb had 6 Te at 2.99 to 3.21 Å. At a charge of −1, with four unpaired electrons and 86% of the atoms' spin on one Cr, it has 6 Te at 2.84 to 3.12 Å, where Sb had 6 Te at 2.99 to 3.21 Å.", "These energies put the crystal 2 meV per atom above its competing phases of other formulas, which is within the functional's error, so it is taken as level with them, which narrows the chemical potentials' range or fixes them.", "At a charge of −1 at least one starting structure didn't settle, or moved atoms too far out for this cell, and is left out. Where Cr has a partly filled d or f shell, its levels are less sure, since r²SCAN misplaces such a shell.", "No formation energy is given at a charge of +3 or +1, where the spin that lay lowest in PBEsol had some of its charge in a band, so that the one that was kept may be an excited state.", "The level (0/−1) lies so near the conduction-band bottom that the charge −1 may not be stable.", "The chemical potentials rest on energies at 0 K in r²SCAN+rVV10, by our DFT code, of the elements, the host and any competing phases, each relaxed within its symmetry and searched for lower magnetic states in small cells. Those phases were picked from lists of known and predicted crystals by earlier calculations and learned potentials' estimates, so one may have been missed. Unmeasured cells that seem to be only the host with a little of the guest weren't counted.", "The formation energy depends only on the difference between the two chemical potentials, and other pairs may give the same."], "on HSE06": ["Our DFT code then relaxed the perfect cell and six of the defect's structures in HSE06, on the same lattice but without dispersion forces. The perfect cell's atoms moved by up to 0.05 Å, which gained 0.05 eV, and the defect's structures were given the same moves beforehand. The valence-band top and the gap of 0.63 eV are HSE06's by our DFT code for the crystal's own cell, whose atoms were relaxed likewise, but on a k-mesh and with its symmetry kept. That widened the gap by 0.03 eV.", "At each structure's end our DFT code searched for a lower electronic state, with the net spin free. The atoms were held in that search, so it can miss a state that is lower only once they have moved. At a charge of +1 it found a state 2.32 eV lower, with a net moment of 2.0 μB, which isn't counted, since a carrier is in a band or a wide orbital there, which gains too much by exchange with itself in so small a cell.", "With r²SCAN+rVV10, VASP also relaxed the states that are stable or nearly so in a larger supercell, of 100 atoms whose images lie 15.1 Å apart, and corrected them likewise. That changed their energies by +0.06 eV at 0 and +0.13 eV at −1. In that cell they and the perfect crystal were last relaxed with four k-points in place of one, which by itself changed their energies by up to 0.01 eV. HSE06 wasn't run in that cell, and its energies at those charges are given the same changes. Any other charge takes the change of the nearest one that was repeated.", "As the Fermi level rises through the gap, the defect's charge goes from 0 to −1. (0/−1) lies 0.39 eV above the valence-band top and 0.25 eV below the conduction-band bottom. No positive state was found to be stable in the gap.", "Counting from the valence-band top, the study from r²SCAN+rVV10's energies, in HSE06's gap of 0.60 eV on r²SCAN's structure, has (0/−1) at 0.58 eV.", "At a charge of 0, with three unpaired electrons and 85% of the atoms' spin on one Cr, it has 6 Te at 2.81 to 2.85 Å, where Sb had 6 Te at 2.96 to 3.20 Å, and lies 0.3 Å off the site. At a charge of −1, with four unpaired electrons and 92% of the atoms' spin on one Cr, it has 6 Te at 2.84 to 3.24 Å, where Sb had 6 Te at 2.96 to 3.20 Å.", "In HSE06 some of the charge is in a band at a charge of +3, so that state is left out.", "The defect's own relaxation in HSE06 gained 0.04 eV at +1, 0.02 eV at 0 and 0.04 eV at −1.", "At a charge of −1 the defect can capture a hole from the valence-band top, which frees 0.39 eV. The atoms then move, by 6.2 amu^½ Å in mass-weighted distance. Any error in HSE06's gap passes into these energies. With the atoms held, the captured hole's level lies near its band as the supercell's own run has that, which needn't be at the edge from which these energies count. So it may be mixed with that band's states, which would weaken the forces, and the relaxation energy, the phonons' energy, the Huang–Rhys factor, the barrier and any emission aren't settled. This isn't the light of a transition within Cr's own d or f shells, which wasn't calculated. This hybrid's light, as it's calculated here, wasn't checked against measurement.", "At a charge of −1 at least one starting structure didn't settle, or moved atoms too far out for this cell, and is left out. Where Cr has a partly filled d or f shell, its levels are less sure, since its starting structures and spins come from semilocal functionals, and a hybrid too can misplace such a shell."], "on DD-RSH-CAM": ["Our DFT code then relaxed the perfect cell and six of the defect's structures in DD-RSH-CAM, on the same lattice but without dispersion forces. The perfect cell's atoms moved by up to 0.02 Å, which gained 0.00 eV, and the defect's structures were given the same moves beforehand. The valence-band top and the gap of 0.47 eV are DD-RSH-CAM's by our DFT code for the crystal's own cell, whose atoms were relaxed likewise, but on a k-mesh and with its symmetry kept. That widened the gap by 0.01 eV. DD-RSH-CAM's share of exact exchange falls from 100% at short range to 3% at long range, which is the inverse of the crystal's electronic permittivity, and is half way between at 0.4 Å.", "At each structure's end our DFT code searched for a lower electronic state, with the net spin free. The atoms were held in that search, so it can miss a state that is lower only once they have moved. For the states that count it found none more than 0.03 eV lower.", "With r²SCAN+rVV10, VASP also relaxed the states that are stable or nearly so in a larger supercell, of 100 atoms whose images lie 15.1 Å apart, and corrected them likewise. That changed their energies by +0.06 eV at 0 and +0.13 eV at −1. In that cell they and the perfect crystal were last relaxed with four k-points in place of one, which by itself changed their energies by up to 0.01 eV. DD-RSH-CAM wasn't run in that cell, and its energies at those charges are given the same changes. Any other charge takes the change of the nearest one that was repeated.", "As the Fermi level rises through the gap, the defect's charge goes from 0 to −1. (0/−1) isn't settled: at a charge of 0, a further hole may well be held like the one before it, but this method can't show by how much. It isn't known whether the defect can turn positive.", "Counting from the valence-band top, the study from r²SCAN+rVV10's energies, in HSE06's gap of 0.6 eV, has (0/−1) at 0.58 eV. That puts (0/−1) 0.03 eV below HSE06's conduction-band bottom.", "At a charge of −1, with four unpaired electrons and 94% of the atoms' spin on one Cr, it has 6 Te at 2.88 to 3.20 Å, where Sb had 6 Te at 2.98 to 3.21 Å.", "In DD-RSH-CAM some of the charge is in a band at a charge of +3 and +1, so those are left out.", "The defect's own relaxation in DD-RSH-CAM gained 0.02 eV at 0 and 0.05 eV at −1.", "At a charge of −1 at least one starting structure didn't settle, or moved atoms too far out for this cell, and is left out. Where Cr has a partly filled d or f shell, its levels are less sure, since its starting structures and spins come from semilocal functionals, and a hybrid too can misplace such a shell.", "These further numbers aren't settled. By DD-RSH-CAM's own states, at +3, +1, 0 and −1, (0/−1) lies 0.02 eV inside the valence band."]}, "run_times": ["HSE06 single point, with a search for lower states, in our DFT code, 2 runs (50 atoms): 965 to 1,511 s each on 8 vCPUs (Intel Xeon).", "HSE06 relaxation, with a search for lower states, in our DFT code, 7 runs (50 atoms): 405 to 2,838 s each on 8 vCPUs (AMD EPYC, Intel Xeon).", "HSE06 band edges of the host in our DFT code, 2 runs (10 atoms): 20 to 28 s each on 16 vCPUs (AMD EPYC).", "HSE06 relaxation of the host's own cell in our DFT code (10 atoms): 47 s on 8 vCPUs (AMD EPYC).", "DD-RSH-CAM single point, with a search for lower states, in our DFT code (50 atoms): 1,613 s on 8 vCPUs (Intel Xeon).", "DD-RSH-CAM relaxation, with a search for lower states, in our DFT code, 7 runs (50 atoms): 926 to 3,271 s each on 8 vCPUs (Intel Xeon).", "DD-RSH-CAM band edges of the host in our DFT code, 2 runs (10 atoms): 23 to 28 s each on 16 vCPUs (AMD EPYC).", "DD-RSH-CAM relaxation of the host's own cell in our DFT code (10 atoms): 58 s on 8 vCPUs (AMD EPYC).", "HSE06 single point of a reference in our DFT code, 2 runs (2 atoms): 23 to 29 s each on 8 vCPUs (AMD EPYC).", "r²SCAN+rVV10 single point, with a search for lower states, in our DFT code, 3 runs (50 atoms): 131 to 340 s each on 8 vCPUs (Intel Xeon).", "r²SCAN+rVV10 single point of a reference in our DFT code, 2 runs (2 atoms): 6 to 8 s each on 8 vCPUs (AMD EPYC, Intel Xeon)."]}